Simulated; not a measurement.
{"formula": "Ag2GaBSe4", "space_group": "I-4", "property": "point defect", "of": {"defect": "Se vacancy"}, "method": {"name": "DD-RSH-CAM supercell at one k-point, with the atoms held where r²SCAN left them after a search in PBEsol, and corrected for its size", "program": "VASP 6.6.1, with our DFT code for the band gap and the permittivities, and pydefect 0.10.1 for the correction", "known_error": "Seven anion vacancies' levels were 0.2 eV from measured ones on average."}, "notes": ["Charges from +2 to −2 were calculated, in a supercell of 48 atoms whose images lie 10.6 Å apart. There, at one mean-value k-point, away from Γ, VASP relaxed 15 defect structures with PBEsol, and then, with r²SCAN, the best at each charge that the defect held. A relaxation stops, often at its first step in the second functional, once it is predicted to gain under 4 meV more in the first or 8 meV in the second, and that gain is counted. One that runs out of steps may have up to 50 meV left. The size correction (after Kumagai and Oba) uses a static permittivity of 10.1 to 11.0 by axis.", "The remaining notes are on the crystal's structure and ground state.", "r²SCAN puts Cu's and Ag's filled d levels too high, so such a compound's gap is typically 0.6 to 1.1 eV too narrow, and can close."], "caution": "Some of these results are doubtful; see the notes after them.", "structure": {"cell": {"a": 5.883, "c": 10.154}, "sites": [["Ag", "2a", 0, 0, 0], ["Ag", "2c", 0, 0.5, 0.25], ["Ga", "2b", 0, 0, 0.5], ["B", "2d", 0, 0.5, 0.75], ["Se", "8g", 0.1935, 0.2786, 0.6366]], "relaxed_in": "r²SCAN", "starting_structure": "a calculated one from the Alexandria database"}, "values": {"host_band_gap_eV": 2.29, "stable_charges": [2, 0, -1, -2], "transition_levels": [{"charges": "+2/0", "above_valence_band_eV": 0.78, "below_conduction_band_eV": 1.51}, {"charges": "0/-1", "above_valence_band_eV": 2.13, "below_conduction_band_eV": 0.15}, {"charges": "-1/-2", "above_valence_band_eV": 2.15, "below_conduction_band_eV": 0.13}]}, "ground_state": {"method": "r²SCAN", "program": "our DFT code", "energy_above_hull_meV_per_atom": 29, "magnetic_order": "none"}, "notes_on_the_results": {"notes": ["VASP then ran DD-RSH-CAM on five of the defect's structures and on the perfect cell, with the atoms held. Those are the states that were stable in r²SCAN or might become so, and the hybrid hasn't tested any other charge. The valence-band top is the perfect cell's highest level, moved by r²SCAN's step from its k-point to the true top, and the gap of 2.3 eV is DD-RSH-CAM's by our DFT code. DD-RSH-CAM's share of exact exchange falls from 100% at short range to 13% at long range, which is the inverse of the crystal's electronic permittivity, and is half way between at 0.4 Å.", "As the Fermi level rises through the gap, the defect's charge goes from +2 to 0, then −1, then −2. (+2/0) lies 0.78 eV above the valence-band top and 1.51 eV below the conduction-band bottom. It takes more than one electron at once (negative U), and there the charge +1 lies 0.75 eV higher. (0/−1) lies 2.13 eV above the valence-band top and 0.15 eV below the conduction-band bottom. (−1/−2) lies 2.15 eV above the valence-band top and 0.13 eV below the conduction-band bottom.", "Counting from the valence-band top, the study from r²SCAN's energies, in HSE06's gap of 1.9 eV, has (+2/0) at 0.44 eV; (0/−1) at 1.64 eV; (−1/−2) at 1.81 eV. That puts (+2/0) 1.50 eV, (0/−1) 0.30 eV and (−1/−2) 0.12 eV below HSE06's conduction-band bottom.", "At a charge of +2, its nearest B (at first 2.08 Å away) moves about 0.65 Å outwards, and its nearest Ga (at first 2.43 Å away) moves about 0.9 Å outwards. At a charge of 0, one Ag atom nearby moves 1.0 Å towards the site, and then has 1 Ga at 2.68 Å, 2 Se at 2.75 to 2.83 Å and 2 Ag at 2.76 to 3.22 Å, while one other Ag atom moves 0.8 Å towards the site. At a charge of −1, with one unpaired electron and 44% of the atoms' spin on one B and one Ag, one Ag atom nearby moves 2.2 Å, into the empty site, and then has 1 B at 2.28 Å, 1 Ga at 2.60 Å and 2 Ag at 2.71 to 3.10 Å, while one other Ag atom moves 1.1 Å towards the site. At a charge of −2, one Ag atom nearby moves 2.0 Å towards the site, and then has 1 B at 2.21 Å, 1 Ga at 2.66 Å and 2 Ag at 2.74 to 3.06 Å, while one other Ag atom moves 1.1 Å towards the site.", "That near the conduction-band bottom, and at so high a charge, (−1/−2) may not lie in the gap at all, given the error of the correction for the cell's size.", "At a charge of −1 it has in effect become Ag on Se's site beside a vacancy of Ag. No barrier to that change was calculated, so a plain vacancy may persist, with other levels. Only the nearest neighbours are listed, so longer bonds may be left out.", "The charge −1 is stable by only 0.01 eV, which is within this method's error, so it may not be stable at all."]}, "run_times": {"this_property": ["Our DFT code, r²SCAN DFPT permittivity and Born charges with their ground state (8 atoms, 128 k-points, 432-point k-mesh for the density and further k-points of its own for the field's response): 3.4 min on 4 vCPUs (Intel Xeon 6975P-C).", "Our DFT code, RPA@r²SCAN dielectric matrix at one q-point with its ground state (8 atoms, 4 k-points, 733 empty bands, 150 eV screening cutoff): 17 s on 16 vCPUs (AMD EPYC).", "Our DFT code, DD-RSH-CAM single point (8 atoms, 5×5×5 k-mesh): 72 s on 16 vCPUs (AMD EPYC).", "Our DFT code, DD-RSH-CAM's screened stand-in single point with band energies (8 atoms, 5×5×5 k-mesh, bands at 1 k-point): 95 s on 16 vCPUs (AMD EPYC).", "Our DFT code, r²SCAN single point (8 atoms, 4×4×4 k-mesh): 5 s on 4 vCPUs (AMD EPYC 9R45).", "Our DFT code, HSE06 single point with band energies (8 atoms, 5×5×5 k-mesh, bands at 1 k-point): 82 s on 16 vCPUs (AMD EPYC).", "Our DFT code, r²SCAN single point with band energies (8 atoms, 5×5×5 k-mesh, bands at 4 k-points): 12 s on 4 vCPUs (AMD EPYC).", "Our DFT code, r²SCAN DFPT Γ-point phonons, permittivity and Born charges with their ground state (8 atoms, 128 k-points, 432-point k-mesh for the density and further k-points of its own for the field's response): 77 s on 16 vCPUs (AMD EPYC).", "pydefect, finite-size charge corrections, 19 runs: 2 to 3 s each on 4 vCPUs, summing to 45 s.", "Its runs, timed or not, include those on the perfect crystal, and the semilocal search for the defect's structures."]}}